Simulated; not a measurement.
{"material": "amorphous Al₅₆Si₄₄ oxynitride with 36% N", "family": "silicate glasses and oxynitrides", "design": {"base": "Al", "second": "Si", "second_percent": 44, "third": null, "third_percent": 0, "fourth": null, "fourth_percent": 0, "nitrogen": 36}, "nominal_atomic_percent": {"Al": 22.79, "N": 21.35, "O": 37.96, "Si": 17.9}, "method": "One cell of this glass, which learned potentials quenched from the melt and DFT then relaxed. One cell's values scatter about the glass's. Springs kept the hot anions from pairing. So fast a quench leaves more disorder than a real glass has, and the composition may really crystallise or unmix. VASP then calculated the cells in r²SCAN+rVV10 at one k-point, without spin. A cell counts as relaxed if no force is over 0.15 eV/Å. A learned potential proposes how the ions follow a strain or a field, and directions in which it slides are pinned. That can leave one cell's modulus a fifth too high. The moduli are Voigt's averages, an upper bound. Neighbours are counted within 1.32 times the cation's usual distance to its three nearest anions, and their means are over the cations. The mean bond length averages each kind of bond's median. The formation energy is from the elements' crystals and molecules, whose runs had their own cutoff and k-meshes, with no correction. The electrons' responses are plain r²SCAN's. The spectrum is of independent electrons on a finer mesh, with the empty bands raised by HSE06's shift. Tauc's line is fitted where α is 30,000 to 200,000 per cm, and no gap is given where it ends well below the cells' lowest transitions. The index is at 633 nm, from ε∞ in a finite field, with that spectrum's dispersion.", "check_against_measurements": {"summary": "Against measurements on dense films and bulk glasses of oxides and oxynitrides, this method's mean error, and its root-mean-square error in a change, were: density 1% low and 5% (45 cases); Young's modulus 18% low and 21% (29 cases); index 1% high and 3% (34 cases); dielectric constant κ 3% low and 37% (76 cases); Tauc gap 13% low and 23% (31 cases, and 1 with no value). Over amorphous materials of all sorts, they were 1% high and 2% for 50 bond lengths, and 1% high and 13% for 53 coordination numbers. No formation energy or thermal conductivity was compared.", "properties": {"density": {"bar": "met", "least_change_taken_as_resolved": "12%"}, "Young's modulus": {"bar": "missed, with an error in a change of 21% (23% among films), against a bar of 11% and 64% for predicting no change", "least_change_taken_as_resolved": "26%"}, "refractive index": {"bar": "missed, with an error in a change of 4.1% among films, against a bar of 3.5% and 19% for predicting no change", "least_change_taken_as_resolved": "7%"}, "dielectric constant κ": {"bar": "missed, with an error in a change of 37% (45% among films), against a bar of 15% and 90% for predicting no change", "least_change_taken_as_resolved": "57%"}, "Tauc gap": {"bar": "missed, with an error in a change of 23%, against a bar of 9% and 39% for predicting no change", "least_change_taken_as_resolved": "26%"}, "mean bond length": {"bar": "missed, with an error in a change of 2.7% among films, against a bar of 2% and 22% for predicting no change", "least_change_taken_as_resolved": "4%"}, "mean coordination number": {"bar": "missed, with an error in a change of 13% (15% among films), against a bar of 10% and 69% for predicting no change", "least_change_taken_as_resolved": "17%"}}}, "atoms_in_the_cell": {"Al": 23, "N": 21, "O": 37, "Si": 17}, "density_g_per_cm3": 3.078, "youngs_modulus_gpa": 196.008, "mean_coordination": 4.275, "mean_bond_length_angstrom": 1.796, "formation_energy_ev_per_atom": -2.365, "static_dielectric_constant": 8.308, "refractive_index": 1.803, "tauc_gap_ev": 5.271, "bulk_modulus_gpa": 139.322, "shear_modulus_gpa": 77.442, "electronic_dielectric_constant": 3.187, "hse06_gap_between_levels_at_gamma_ev": 4.598, "failures": [], "structure_from_the_learned_potential": {"cubic_cell_side_angstrom": 10.229, "positions_angstrom": {"Al": [[9.148, 4.64, 9.362], [3.68, 0.268, 0.19], [0.921, 2.199, 4.435], [9.888, 4.794, 6.137], [4.694, 2.174, 7.9], [7.238, 9.495, 0.698], [10.071, 7.049, 3.179], [2.627, 7.88, 9.517], [2.566, 1.154, 2.489], [5.911, 7.593, 2.454], [9.922, 0.095, 2.113], [7.322, 6.367, 4.516], [7.192, 2.759, 1.163], [6.101, 9.32, 5.213], [2.208, 4.679, 9.219], [3.948, 1.387, 5.089], [8.812, 1.275, 5.884], [3.992, 2.85, 0.724], [7.646, 9.725, 7.642], [5.691, 4.751, 9.589], [0.53, 2.38, 7.675], [5.702, 4.021, 6.191], [0.764, 3.227, 1.372]], "N": [[9.179, 3.753, 7.622], [1.326, 3.923, 5.296], [6.132, 3.514, 8.017], [7.82, 1.305, 7.354], [2.805, 8.691, 3.59], [8.201, 2.695, 9.804], [2.06, 6.985, 1.002], [6.068, 8.511, 7.013], [5.433, 0.518, 4.282], [9.213, 8.865, 7.924], [4.013, 9.026, 9.359], [4.113, 2.966, 6.24], [0.666, 4.528, 0.094], [4.297, 1.208, 1.743], [9.652, 6.496, 9.372], [0.326, 6.381, 6.767], [9.057, 9.989, 0.332], [1.965, 3.492, 7.894], [3.684, 4.719, 0.108], [0.232, 1.111, 8.933], [9.488, 6.148, 1.777]], "O": [[3.074, 5.489, 6.289], [6.604, 9.71, 9.22], [8.685, 9.866, 3.254], [6.116, 5.811, 5.924], [6.256, 7.869, 4.228], [5.69, 3.435, 0.644], [3.943, 1.791, 9.444], [0.396, 8.554, 2.32], [5.611, 6.226, 8.552], [6.983, 6.043, 2.762], [8.963, 2.329, 4.498], [7.886, 3.603, 2.491], [6.565, 3.385, 4.833], [5.779, 9.269, 1.902], [0.615, 3.684, 3.03], [1.102, 6.237, 3.97], [5.029, 0.542, 7.373], [2.306, 9.85, 1.217], [7.281, 7.697, 1.036], [2.807, 0.195, 5.69], [1.19, 8.763, 9.306], [4.586, 6.743, 1.766], [2.931, 4.895, 2.78], [0.899, 0.872, 3.181], [7.483, 5.191, 0.098], [8.042, 9.764, 5.603], [8.813, 7.479, 4.372], [0.339, 1.532, 6.108], [2.275, 2.437, 1.203], [6.945, 1.065, 1.68], [8.589, 4.943, 4.791], [2.393, 6.425, 8.506], [9.845, 1.889, 1.355], [0.437, 9.13, 5.067], [2.485, 8.025, 6.322], [8.004, 6.604, 7.267], [2.79, 2.137, 3.969]], "Si": [[2.047, 8.487, 2.158], [7.872, 6.205, 1.348], [3.372, 5.78, 1.45], [5.204, 9.419, 8.276], [6.378, 6.793, 7.281], [2.006, 6.608, 6.866], [9.142, 9.079, 4.569], [0.379, 6.217, 0.501], [7.733, 2.78, 8.111], [2.655, 3.896, 6.422], [2.156, 9.084, 5.086], [9.314, 1.443, 10.109], [10.132, 9.646, 9.106], [5.587, 0.54, 2.582], [9.455, 7.179, 7.853], [1.62, 4.743, 3.766], [7.966, 3.535, 4.068]]}}, "structure_relaxed_by_dft": {"cubic_cell_side_angstrom": 10.229, "positions_angstrom": {"Al": [[9.149, 4.614, 9.364], [3.675, 0.273, 0.191], [0.914, 2.202, 4.429], [9.888, 4.796, 6.134], [4.688, 2.176, 7.897], [7.231, 9.5, 0.701], [10.069, 7.046, 3.178], [2.628, 7.878, 9.522], [2.565, 1.146, 2.494], [5.915, 7.592, 2.462], [9.912, 0.099, 2.117], [7.32, 6.372, 4.526], [7.198, 2.762, 1.158], [6.092, 9.326, 5.217], [2.209, 4.673, 9.221], [3.95, 1.384, 5.092], [8.818, 1.268, 5.876], [3.996, 2.848, 0.735], [7.651, 9.728, 7.632], [5.7, 4.751, 9.595], [0.534, 2.373, 7.677], [5.694, 4.026, 6.181], [0.766, 3.217, 1.374]], "N": [[9.186, 3.748, 7.614], [1.318, 3.927, 5.297], [6.128, 3.515, 8.011], [7.814, 1.306, 7.342], [2.81, 8.707, 3.595], [8.211, 2.707, 9.796], [2.058, 6.982, 1.007], [6.056, 8.509, 7.014], [5.438, 0.531, 4.288], [9.217, 8.866, 7.922], [4.009, 9.029, 9.365], [4.113, 2.965, 6.233], [0.667, 4.518, 0.095], [4.298, 1.205, 1.745], [9.644, 6.477, 9.358], [0.329, 6.386, 6.76], [9.057, 9.985, 0.335], [1.97, 3.49, 7.892], [3.685, 4.717, 0.113], [0.239, 1.108, 8.938], [9.489, 6.145, 1.772]], "O": [[3.071, 5.487, 6.287], [6.609, 9.713, 9.218], [8.679, 9.874, 3.266], [6.108, 5.812, 5.918], [6.259, 7.874, 4.233], [5.693, 3.43, 0.646], [3.948, 1.795, 9.45], [0.391, 8.554, 2.328], [5.622, 6.222, 8.559], [6.984, 6.046, 2.768], [8.97, 2.334, 4.496], [7.888, 3.609, 2.484], [6.566, 3.394, 4.828], [5.788, 9.271, 1.916], [0.617, 3.685, 3.026], [1.108, 6.243, 3.963], [5.029, 0.545, 7.375], [2.305, 9.854, 1.221], [7.283, 7.7, 1.039], [2.803, 0.205, 5.709], [1.178, 8.741, 9.321], [4.593, 6.743, 1.765], [2.934, 4.894, 2.783], [0.895, 0.875, 3.178], [7.48, 5.188, 0.094], [8.041, 9.753, 5.616], [8.815, 7.478, 4.369], [0.342, 1.536, 6.105], [2.278, 2.43, 1.208], [6.946, 1.065, 1.664], [8.598, 4.945, 4.786], [2.396, 6.42, 8.511], [9.834, 1.891, 1.358], [0.44, 9.133, 5.077], [2.493, 8.027, 6.326], [8.003, 6.613, 7.236], [2.786, 2.131, 3.974]], "Si": [[2.045, 8.493, 2.165], [7.871, 6.201, 1.346], [3.378, 5.778, 1.449], [5.202, 9.422, 8.28], [6.375, 6.796, 7.277], [2.006, 6.61, 6.869], [9.143, 9.076, 4.578], [0.371, 6.211, 0.49], [7.729, 2.781, 8.097], [2.655, 3.89, 6.417], [2.159, 9.093, 5.096], [9.313, 1.44, 10.108], [10.134, 9.642, 9.109], [5.591, 0.546, 2.588], [9.454, 7.178, 7.846], [1.619, 4.746, 3.77], [7.969, 3.539, 4.064]]}}, "run_times": ["melt and quench on the learned potential PET-MAD-S 1.6 (with VASP's single points, to correct its pressure), 6 runs (98 to 103 atoms): 5,752 to 10,807 s each on 4 vCPUs (AMD EPYC).", "r²SCAN+rVV10 relaxation in VASP, 6 runs (98 to 103 atoms): 232 to 333 s each on 16 vCPUs (AMD EPYC, Intel Xeon).", "r²SCAN response to a field in VASP, 4 runs (98 to 103 atoms): 477 to 880 s each on 16 vCPUs (AMD EPYC, Intel Xeon).", "r²SCAN+rVV10 force constants in VASP, 4 runs (98 to 103 atoms): 331 to 773 s each on 16 vCPUs (AMD EPYC, Intel Xeon).", "r²SCAN+rVV10 elastic constants in VASP, 6 runs (98 to 103 atoms): 529 to 1,042 s each on 16 vCPUs (AMD EPYC).", "HSE06 levels in VASP, 4 runs (98 to 103 atoms): 85 to 145 s each on 16 vCPUs (AMD EPYC, Intel Xeon).", "r²SCAN optical spectrum in VASP, 4 runs (98 to 103 atoms): 337 to 457 s each on 16 vCPUs (AMD EPYC, Intel Xeon)."]}